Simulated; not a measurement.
{"formula": "Ba8InSn2", "space_group": "C2/m", "property": "relaxed structure and formation energy", "method": {"name": "r²SCAN", "program": "dft", "known_error": "On alloys and other crystals with few anions or none in our tests, it missed measured formation enthalpies by 0.05 eV per atom and volumes by 1.5% on average. Its competing phases and elements may have used any of our builds. Put on one zero, their energies agreed within 0.13 meV per atom in nine of ten, but about one magnetic run in fifty ended in another state."}, "notes": ["A learned potential took the relaxation's first steps, and DFT finished it. No distortion of lower symmetry was looked for, except any that an order of spins or orbitals brings, so the crystal may be unstable against one.", "The values with spin–orbit coupling rest on a further run, with no atom moved and the spins started along c. All the others leave it out.", "The hull is built from a list of measured and predicted phases of these elements, in the same method. Most of those were relaxed by a learned potential and then loosely by DFT, which in a few left the potential's cell as it was.", "The states at the Fermi level are averaged over about 0.1 eV.", "A label such as Ba1 counts that element's sites, in the structure's order.", "The formation energy is relative to bcc Ba, tetragonal In and grey Sn.", "Our list of phases has no other structure of this formula, so none was compared.", "r²SCAN puts grey tin, the reference for Sn, about 0.1 eV per atom too far below white tin, the metal (against the real difference in Mehl et al., arXiv:2010.07168). So a metal's formation energy can be about 0.1 eV too high for each Sn atom, as our fit to measured intermetallics also finds, with a wide scatter. That changes its energy above the hull only where elemental Sn is a competing phase."], "caution": "Some of these results are doubtful; see the notes after them.", "values": {"formation_energy_eV_per_atom": -0.509, "energy_above_hull_meV_per_atom": 38, "cohesive_energy_eV_per_atom": 2.8, "band_gap_eV": 0.0, "states_at_fermi_level_per_eV_per_atom": 0.32, "unenhanced_sommerfeld_coefficient_mJ_per_K2_per_mol_of_atoms": 0.76, "density_g_per_cm3": 4.64, "volume_Å3_per_atom": 47.23, "magnetic_order": "antiferromagnetic", "kind_of_order_is_decided_in_this_method": true, "net_moment_μB_per_formula_unit": 0.0, "formation_energy_with_spin_orbit_eV_per_atom": -0.511, "band_gap_with_spin_orbit_eV": 0.0, "states_at_fermi_level_with_spin_orbit_per_eV_per_atom": 0.32, "dimensions_of_bonding": 3, "is_polar": false, "nearest_neighbours_Å": {"Ba–Sn": 3.48, "Ba–In": 3.6}, "neighbours": {"Ba1": "1 In at 3.73 Å, 2 Sn at 4.04 Å and 10 Ba at 4.10 to 4.65 Å", "Ba2": "3 Sn (1 at 3.60 and 2 at 3.70 Å), 1 In at 3.66 Å and 9 Ba (6 at 3.96 to 4.12 and 3 at 4.65 to 4.74 Å)", "Ba3": "3 Sn (1 at 3.48 and 2 at 3.74 Å) and 8 Ba at 3.96 to 4.43 Å", "Ba4": "2 In at 3.60 Å, 1 Sn at 3.68 Å and 7 Ba at 4.00 to 4.56 Å", "In": "8 Ba (4 at 3.60, 2 at 3.66 and 2 at 3.73 Å) [cube]", "Sn": "9 Ba at 3.48 to 4.04 Å [1 more Ba at 4.78 Å]"}, "lowest_mixture_of_other_formulas": [{"formula": "Ba2Sn", "space_group": "Pnma", "share_of_atoms": 0.545, "formation_energy_eV_per_atom": -0.769, "structure_is_from": "the Materials Project"}, {"formula": "Ba28In11", "space_group": "Imm2", "share_of_atoms": 0.322, "formation_energy_eV_per_atom": -0.395, "structure_is_by_analogy": true}, {"formula": "Ba", "share_of_atoms": 0.132}], "energy_above_that_mixture_meV_per_atom": 38}, "structure": {"cell": {"a": 21.767, "b": 5.974, "c": 8.241, "beta": 104.16}, "sites": [["Ba", "4i", 0.0936, 0, 0.4446], ["Ba", "4i", 0.1629, 0, 0.9537], ["Ba", "4i", 0.2931, 0, 0.6923], ["Ba", "4i", 0.4671, 0, 0.2065], ["In", "2a", 0, 0, 0], ["Sn", "4i", 0.307, 0, 0.2802]], "relaxed_in": "r²SCAN", "before_relaxation": {"source": "a calculated one from the Alexandria database", "space_group": "C2/m", "cell": {"a": 21.766, "b": 5.986, "c": 8.299, "beta": 106.14}, "sites": [["Ba", "4i", 0.0944, 0, 0.4451], ["Ba", "4i", 0.1633, 0, 0.9544], ["Ba", "4i", 0.2942, 0, 0.693], ["Ba", "4i", 0.4688, 0, 0.2105], ["In", "2a", 0, 0, 0], ["Sn", "4i", 0.3104, 0, 0.2853]]}}, "notes_on_the_results": {"notes": ["DFT often gives a metal weak moments that the real one lacks, so this one's may not be real."]}, "run_times": {"relaxation_and_ground_state": ["The learned potential PET-MAD, first guess at the structure, which DFT may not use (11 atoms): 13 s on 4 vCPUs (AMD EPYC).", "r²SCAN single point, 2 runs (11 atoms): 18 s (72 k-points, light settings) and 24 s (24 k-points, spin-polarised) on 4 vCPUs (AMD EPYC).", "r²SCAN single point, 13 runs (spin-polarised, light settings): from 11 s (11 atoms, 72 k-points) to 86 s (22 atoms, 36 k-points) on 16 vCPUs, summing to 8.1 min.", "r²SCAN relaxation, 3 runs (spin-polarised): from 32 s (11 atoms, 200 k-points, 2 steps) to 95 s (22 atoms, 100 k-points, 5 steps) on 16 vCPUs (AMD EPYC), summing to 3.0 min.", "r²SCAN single point with band energies (22 atoms, 100 k-points, bands at 83 k-points, spin-polarised): 2.6 min on 16 vCPUs (AMD EPYC).", "r²SCAN single point with density of states (22 atoms, 18 k-points, 144-point k-mesh for the density of states, spin-polarised): 62 s on 16 vCPUs (AMD EPYC).", "r²SCAN+SOC single point with density of states (22 atoms, 18 k-points, 144-point k-mesh for the density of states): 3.4 min on 16 vCPUs (AMD EPYC).", "Together these used 4.9 vCPU-hours."]}}